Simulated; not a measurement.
{"material": "amorphous SiO₂/largely crystalline HfO₂ with an oxide layer of 50% La and 50% Sr", "family": "dipole layers between amorphous silica and largely crystalline hafnia", "design": {"dopant": "La", "codopant": "Sr", "share": 50}, "added_cations_1e14_per_cm2": {"La": 3.63, "Sr": 3.63}, "method": "Learned potentials made this structure. NEP89 quenched the two films, and PET-MAD relaxed them, and then, with every mass set to 25 u, melted the middle of the stack at 5000 K, held it at 3200 K for 4.5 ps, cooled it to 1400 K in 9 ps and then to 100 K, and relaxed it. r²SCAN at 500 eV (PAW, Γ point, dipole correction) then relaxed it for up to 12 steps, towards 0.12 eV/Å. Atoms tagged 0 stayed where the potentials put them, and those tagged 2 moved as one body. The undoped stacks' and crystalline oxides' values were calculated beforehand in the DFT code, with the same PAW files. A threshold shift is the vacuum step of a blank, which is the same stack with a layer of HfO₂, less this stack's.", "check_against_measurements": "This method missed its check: for six elements, differences between mean shifts were 0.32 V off, where 0.25 was allowed and predicting no change gives 0.44. That supports a large change's direction, and not its size. The other quantities are unchecked. Measured with Sr alone, in other stacks: the most negative of five caps of unknown dose (Kirsch et al., Applied Physics Letters, 2008), whose shifts were 0.25 to 0.6 V in size (Sivasubramani et al., VLSI Symposium 2007).", "limits": "There is no silicon channel, gate metal or fixed charge, and the layer was put at the interface by hand. The potentials have no explicit long-range electrostatics. PET-MAD's energies favour large dipoles more than r²SCAN's do, so it probably exaggerates differences between layers. The slab's free faces can set its gap. The melt's height is fixed by an assumed volume for each oxide, which the added thickness mostly repeats.", "note": "This is one small glass. Its step scatters from glass to glass by 0.6 to 1.2 V, depending on the layer, so only the mean of many is a prediction. A state's shares are as the DFT code divides it among the atoms, and another division would give other shares.", "zero_of_the_shifts": "The blank only adds HfO₂ to HfO₂, which should shift nothing, yet its vacuum step lies 0.26 ± 0.05 V from that of the stack with no layer, for an unknown cause. So the zero of these shifts is unsure by about that much, and those from the blank were mostly more negative than the measured ones.", "threshold_shift_of_all_cells_V": {"mean": -0.976, "standard_error": 0.083, "cells": 127, "mean_from_the_stack_with_no_layer": -0.716}, "r2SCAN": {"vacuum_step_hafnia_less_silica_eV": -1.179, "slab_gap_eV": 3.945, "highest_filled_state_shares": {"O": 0.95, "Si": 0.01, "Hf": 0.02, "Sr": 0.01, "La": 0.01}, "lowest_empty_state_shares": {"O": 0.39, "Si": 0.0, "Hf": 0.59, "Sr": 0.0, "La": 0.02}, "threshold_shift_V": -0.612, "largest_force_left_eV_per_angstrom": 0.092, "dopants": {"La": {"effective_coordination_number": 5.44, "oxygen_bond_angstrom": 2.446, "share_of_its_oxygens_on_Si": 0.33, "share_of_its_oxygens_on_Hf": 0.72}, "Sr": {"effective_coordination_number": 5.72, "oxygen_bond_angstrom": 2.537, "share_of_its_oxygens_on_Si": 0.52, "share_of_its_oxygens_on_Hf": 0.65}}, "Si_O_Si_bridges": 43, "oxygens_on_one_Si": 10, "O_O_bonds": 0}, "structure_from_the_learned_potentials": {"cell_angstrom": [10.5, 10.5, 29.0], "elements": "O O Si O Si O Si O O O O Si O Si O O Si O O O O O O Si O O O O Si O O O Si Si Si O O Si O O Si O Si O O Si Si O O Si O Si Si O Si Si O O O O O O O O O O O Si O O Si Si Hf O O Hf O Hf Hf O O O O O O Hf O Hf O O O O O Hf Hf O Hf Hf O O Hf Hf O O Hf Hf Hf O O Hf O Hf O O O O O O Hf Hf O O O Hf O Hf O O O O O O O O O O O O Hf O O O Hf Hf Sr O O Sr O Sr La O O Sr La O O La La O O O", "tags": "111000110001001010101111110011110111101001001100010100001011100110110101222222112212222211212222122111211211212111222212121211211121111121121121111111111111111111", "positions_angstrom": [[6.721, 2.858, 10.333], [3.415, 6.39, 9.448], [0.388, 7.366, 11.108], [10.055, 2.446, 8.838], [4.059, 4.326, 5.888], [10.076, 6.903, 7.68], [1.834, 7.199, 13.92], [8.49, 2.25, 12.059], [9.13, 8.247, 5.801], [6.52, 6.773, 7.643], [8.006, 0.011, 5.733], [3.883, 7.96, 9.766], [5.602, 4.932, 5.822], [1.937, 6.441, 5.58], [1.146, 7.55, 9.649], [5.473, 0.71, 6.47], [7.398, 5.672, 13.286], [7.048, 4.171, 7.875], [8.83, 5.367, 13.983], [9.766, 10.467, 7.586], [8.926, 0.485, 10.107], [5.494, 7.974, 9.674], [3.384, 9.22, 8.794], [3.042, 0.312, 9.074], [4.849, 4.308, 9.537], [10.065, 8.58, 11.621], [3.003, 5.303, 5.042], [2.064, 6.485, 7.205], [8.76, 0.663, 11.712], [6.988, 4.379, 12.448], [2.093, 3.801, 9.377], [6.261, 5.956, 14.349], [3.913, 1.186, 6.314], [8.241, 6.548, 10.691], [6.474, 4.171, 9.422], [4.603, 10.202, 12.97], [1.437, 6.852, 12.285], [9.46, 9.825, 6.096], [7.305, 5.396, 10.071], [7.665, 1.368, 7.928], [1.809, 9.397, 5.837], [8.076, 7.791, 9.653], [6.841, 5.403, 6.819], [6.835, 9.361, 7.846], [7.657, 10.29, 12.482], [1.044, 2.511, 9.649], [6.793, 7.977, 8.702], [0.389, 10.054, 5.312], [3.007, 0.001, 5.605], [3.659, 10.13, 11.709], [3.948, 2.685, 5.596], [3.418, 4.789, 8.948], [1.074, 7.456, 8.04], [0.328, 6.162, 5.275], [9.141, 1.09, 8.602], [9.542, 6.713, 6.153], [2.25, 0.326, 12.279], [3.537, 4.511, 7.369], [3.992, 0.55, 10.39], [6.016, 2.123, 12.977], [9.807, 6.092, 10.857], [3.166, 1.264, 7.76], [1.465, 8.93, 7.4], [0.862, 2.583, 11.304], [3.467, 8.568, 11.231], [2.218, 7.992, 5.075], [10.173, 0.486, 12.538], [6.982, 2.857, 11.951], [8.254, 5.712, 6.04], [1.593, 0.962, 9.521], [6.946, 0.243, 6.976], [1.008, 1.377, 12.426], [9.823, 8.794, 23.521], [2.819, 2.297, 21.952], [8.068, 4.701, 23.947], [8.072, 0.887, 22.432], [9.817, 2.299, 21.949], [4.57, 0.887, 22.435], [4.645, 5.264, 18.354], [8.088, 1.022, 20.361], [2.819, 7.544, 21.936], [1.071, 9.939, 23.953], [7.987, 8.707, 19.395], [8.074, 9.943, 23.953], [9.821, 5.017, 22.133], [6.322, 8.796, 23.525], [6.32, 10.271, 22.143], [1.072, 6.132, 22.415], [6.187, 0.93, 18.283], [9.611, 6.11, 18.134], [4.568, 9.942, 23.958], [2.678, 9.264, 18.549], [9.826, 7.545, 21.933], [2.821, 3.55, 23.534], [6.32, 3.553, 23.529], [8.069, 2.257, 23.904], [2.599, 2.396, 19.841], [9.819, 3.551, 23.531], [9.822, 10.271, 22.137], [3.325, 4.001, 19.081], [4.469, 10.371, 18.743], [6.287, 0.32, 14.08], [4.572, 2.255, 23.909], [1.041, 0.883, 20.23], [6.261, 7.824, 19.766], [1.071, 0.886, 22.431], [9.807, 2.129, 19.841], [6.378, 6.424, 18.266], [1.071, 7.496, 23.891], [7.835, 5.034, 18.54], [1.071, 4.695, 23.949], [9.397, 5.947, 15.871], [10.469, 8.912, 18.522], [8.029, 6.287, 20.292], [6.321, 5.018, 22.127], [8.074, 7.502, 23.886], [6.316, 2.298, 21.948], [2.823, 5.015, 22.135], [2.944, 7.676, 19.778], [8.072, 6.136, 22.413], [4.582, 6.399, 20.263], [4.572, 4.699, 23.949], [7.89, 0.972, 15.298], [2.82, 8.793, 23.523], [0.836, 3.396, 19.584], [9.689, 7.521, 19.675], [1.066, 2.252, 23.906], [0.985, 0.319, 16.178], [1.116, 6.738, 20.166], [5.573, 8.859, 17.945], [6.323, 7.548, 21.934], [3.172, 6.682, 18.066], [2.863, 1.235, 18.21], [2.822, 5.981, 14.281], [4.892, 1.179, 15.321], [8.323, 3.448, 19.65], [4.574, 7.502, 23.886], [4.604, 9.032, 20.262], [6.513, 2.17, 19.776], [2.821, 10.27, 22.14], [0.246, 4.303, 15.862], [4.56, 1.356, 20.285], [4.571, 6.134, 22.414], [1.059, 10.491, 18.134], [6.007, 3.444, 15.422], [2.596, 8.558, 14.354], [0.394, 6.976, 14.672], [1.368, 5.064, 17.948], [4.596, 5.034, 16.43], [9.006, 8.608, 13.71], [9.901, 2.101, 15.753], [1.227, 2.116, 13.85], [6.277, 9.081, 15.056], [0.804, 4.561, 13.37], [4.65, 7.145, 15.412], [9.886, 1.316, 18.009], [8.596, 7.737, 16.027], [2.901, 0.354, 14.814], [7.624, 9.593, 17.075], [8.072, 4.499, 16.617], [6.078, 3.814, 18.681], [7.654, 6.889, 12.196]]}, "structure_after_r2SCAN": {"cell_angstrom": [10.5, 10.5, 29.0], "elements": "O O Si O Si O Si O O O O Si O Si O O Si O O O O O O Si O O O O Si O O O Si Si Si O O Si O O Si O Si O O Si Si O O Si O Si Si O Si Si O O O O O O O O O O O Si O O Si Si Hf O O Hf O Hf Hf O O O O O O Hf O Hf O O O O O Hf Hf O Hf Hf O O Hf Hf O O Hf Hf Hf O O Hf O Hf O O O O O O Hf Hf O O O Hf O Hf O O O O O O O O O O O O Hf O O O Hf Hf Sr O O Sr O Sr La O O Sr La O O La La O O O", "tags": "111000110001001010101111110011110111101001001100010100001011100110110101222222112212222211212222122111211211212111222212121211211121111121121121111111111111111111", "positions_angstrom": [[6.74, 2.808, 10.267], [3.419, 6.357, 9.425], [0.398, 7.346, 11.085], [10.055, 2.446, 8.838], [4.059, 4.326, 5.888], [10.076, 6.903, 7.68], [1.875, 7.106, 13.895], [8.49, 2.2, 12.017], [9.13, 8.247, 5.801], [6.52, 6.773, 7.643], [8.006, 0.011, 5.733], [3.887, 7.923, 9.724], [5.602, 4.932, 5.822], [1.937, 6.441, 5.58], [1.176, 7.552, 9.64], [5.473, 0.71, 6.47], [7.423, 5.593, 13.207], [7.048, 4.171, 7.875], [8.894, 5.247, 13.796], [9.766, 10.467, 7.586], [8.962, 0.448, 10.084], [5.499, 7.952, 9.672], [3.411, 9.193, 8.748], [3.036, 0.276, 9.048], [4.856, 4.284, 9.54], [10.055, 8.555, 11.578], [3.003, 5.303, 5.042], [2.064, 6.485, 7.205], [8.77, 0.607, 11.683], [6.902, 4.295, 12.418], [2.103, 3.762, 9.372], [6.352, 5.876, 14.338], [3.913, 1.186, 6.314], [8.27, 6.529, 10.651], [6.48, 4.154, 9.414], [4.581, 10.11, 12.915], [1.44, 6.839, 12.26], [9.46, 9.825, 6.096], [7.328, 5.365, 10.06], [7.665, 1.368, 7.928], [1.809, 9.397, 5.837], [8.086, 7.777, 9.628], [6.841, 5.403, 6.819], [6.835, 9.361, 7.846], [7.67, 10.195, 12.398], [1.052, 2.473, 9.629], [6.793, 7.977, 8.702], [0.389, 10.054, 5.312], [3.007, 0.001, 5.605], [3.633, 10.054, 11.661], [3.948, 2.685, 5.596], [3.423, 4.759, 8.95], [1.074, 7.456, 8.04], [0.328, 6.162, 5.275], [9.141, 1.09, 8.602], [9.542, 6.713, 6.153], [2.208, 0.187, 12.224], [3.537, 4.511, 7.369], [3.977, 0.51, 10.372], [6.018, 1.991, 12.875], [9.834, 6.076, 10.787], [3.166, 1.264, 7.76], [1.465, 8.93, 7.4], [0.891, 2.506, 11.284], [3.445, 8.505, 11.181], [2.218, 7.992, 5.075], [10.16, 0.462, 12.557], [6.975, 2.781, 11.883], [8.254, 5.712, 6.04], [1.577, 0.915, 9.476], [6.946, 0.243, 6.976], [1.029, 1.293, 12.396], [9.719, 8.404, 23.264], [2.716, 1.907, 21.696], [7.964, 4.311, 23.691], [7.968, 0.496, 22.176], [9.714, 1.909, 21.693], [4.466, 0.496, 22.179], [4.557, 4.872, 18.12], [7.986, 0.654, 20.111], [2.716, 7.154, 21.679], [0.967, 9.548, 23.696], [7.872, 8.356, 19.237], [7.97, 9.553, 23.697], [9.718, 4.627, 21.877], [6.218, 8.405, 23.268], [6.216, 9.881, 21.887], [0.969, 5.742, 22.159], [6.098, 0.56, 18.075], [9.528, 5.79, 17.928], [4.464, 9.552, 23.702], [2.563, 8.899, 18.327], [9.722, 7.155, 21.677], [2.718, 3.16, 23.277], [6.217, 3.163, 23.272], [7.965, 1.867, 23.648], [2.511, 1.993, 19.572], [9.716, 3.161, 23.275], [9.719, 9.881, 21.881], [3.24, 3.609, 18.855], [4.375, 9.996, 18.493], [6.283, 0.151, 13.979], [4.469, 1.865, 23.653], [0.944, 0.49, 19.963], [6.158, 7.439, 19.507], [0.967, 0.496, 22.175], [9.705, 1.745, 19.588], [6.282, 6.059, 17.99], [0.967, 7.106, 23.635], [7.754, 4.674, 18.282], [0.968, 4.305, 23.693], [9.395, 5.754, 15.712], [10.322, 8.561, 18.271], [7.921, 5.907, 20.034], [6.217, 4.628, 21.871], [7.97, 7.112, 23.63], [6.212, 1.907, 21.692], [2.719, 4.625, 21.879], [2.852, 7.316, 19.541], [7.968, 5.745, 22.157], [4.492, 6.018, 20.02], [4.469, 4.309, 23.693], [7.936, 0.72, 15.152], [2.717, 8.403, 23.267], [0.746, 2.988, 19.297], [9.579, 7.175, 19.455], [0.963, 1.862, 23.65], [0.861, 0.003, 15.939], [1.018, 6.382, 19.918], [5.475, 8.494, 17.666], [6.219, 7.158, 21.678], [3.111, 6.34, 17.845], [2.776, 0.858, 17.905], [2.868, 5.872, 14.162], [4.937, 1.044, 15.236], [8.246, 3.074, 19.371], [4.471, 7.112, 23.63], [4.517, 8.663, 20.01], [6.421, 1.813, 19.535], [2.717, 9.88, 21.883], [0.252, 4.119, 15.69], [4.449, 0.968, 20.031], [4.468, 5.744, 22.158], [0.941, 10.109, 17.877], [6.0, 3.315, 15.143], [2.655, 8.441, 14.371], [0.446, 6.841, 14.658], [1.288, 4.752, 17.792], [4.5, 4.723, 16.21], [9.049, 8.552, 13.692], [9.859, 1.904, 15.578], [1.316, 2.023, 13.806], [6.299, 8.922, 14.931], [0.945, 4.464, 13.304], [4.695, 7.0, 15.423], [9.733, 0.903, 17.772], [8.581, 7.526, 15.899], [2.909, 0.264, 14.784], [7.644, 9.388, 16.952], [8.071, 4.197, 16.365], [6.01, 3.456, 18.438], [7.663, 6.835, 12.15]]}, "run_times": ["melt and quench of 2 cells with the learned potential PET-MAD, 64 runs (162 atoms): 2,197 to 5,242 s each on 4 vCPUs (AMD EPYC, Intel Xeon).", "r²SCAN relaxation, 128 runs (162 atoms): 117 to 1,333 s each on 16 vCPUs (AMD EPYC, Intel Xeon).", "HSE06 single point, 4 runs (162 atoms): 443 to 691 s each on 16 vCPUs (AMD EPYC)."]}